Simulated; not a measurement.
{"formula": "C6H13Cl2NO", "space_group": "P-1", "property": "band gap", "method": {"name": "HSE06, without phonons or spin–orbit coupling, but for the values that name the coupling", "program": "dft", "known_error": "In our tests on crystals of molecules or rare-gas atoms, HSE06's gap was 2 to 4.6 eV narrower than our G₀W₀'s and 3.8 narrower than one measured band gap, though 0.3 above one edge of absorption."}, "notes": ["HSE06's band edges were sought on its k-mesh, at points where the ground state's bands lie at or near their edges, and where its own levels pointed to a narrower gap. So a place that symmetry doesn't fix is usually taken from those bands, and is only rough.", "Coordinates of k are in the reciprocal axes of the conventional cell."], "structure": {"cell": {"a": 6.906, "b": 7.979, "c": 8.539, "alpha": 64.02, "beta": 84.91, "gamma": 85.1}, "sites": [["C", "2i", 0.1748, 0.2686, 0.4638], ["C", "2i", 0.1951, 0.4401, 0.1463], ["C", "2i", 0.2007, 0.0911, 0.2866], ["C", "2i", 0.2454, 0.4397, 0.4705], ["C", "2i", 0.2615, 0.6046, 0.1669], ["C", "2i", 0.3193, 0.0537, 0.1471], ["H", "2i", 0.0163, 0.2725, 0.4642], ["H", "2i", 0.0366, 0.4432, 0.1465], ["H", "2i", 0.0443, 0.1029, 0.2703], ["H", "2i", 0.186, 0.4496, 0.5887], ["H", "2i", 0.2328, 0.9751, 0.4128], ["H", "2i", 0.2085, 0.7327, 0.0602], ["H", "2i", 0.2273, 0.1406, 0.5716], ["H", "2i", 0.2607, 0.439, 0.026], ["H", "2i", 0.3241, 0.9047, 0.1842], ["H", "2i", 0.4088, 0.2567, 0.2981], ["H", "2i", 0.405, 0.4285, 0.4705], ["H", "2i", 0.4215, 0.6006, 0.162], ["H", "2i", 0.4674, 0.0992, 0.1296], ["O", "2i", 0.1843, 0.6068, 0.3263], ["N", "2i", 0.2548, 0.2628, 0.2973], ["Cl", "2i", 0.2168, 0.1645, 0.935], ["Cl", "2i", 0.3048, 0.7478, 0.7115]], "relaxed_in": "r²SCAN+rVV10", "starting_structure": "a measured one from the Crystallography Open Database"}, "values": {"band_gap_eV": 6.4, "gap_type": "indirect", "valence_top_at": "zone-boundary point k = (0.5, 0, 0.5)", "conduction_bottom_at": "zone-boundary point k = (0, 0.5, 0.5)", "least_direct_gap_eV": 6.54, "least_direct_gap_at": "near k = (−0.44, 0.18, 0.49)", "band_gap_with_spin_orbit_eV": 6.39}, "ground_state": {"method": "r²SCAN+rVV10", "program": "dft", "energy_above_hull_meV_per_atom": 175, "band_gap_eV": 5.26, "magnetic_order": "none"}, "notes_on_the_results": {"notes": ["The gap with spin–orbit coupling is HSE06's, less the 0.01 eV that the coupling takes from the gap in r²SCAN on this structure."]}, "run_times": {"this_property": ["HSE06 single point with band energies (46 atoms, 18 k-points, bands at 8 k-points): 22 s on 16 vCPUs (AMD EPYC).", "r²SCAN single point, 2 runs (46 atoms): 8 s (24 k-points) and 21 s (120 k-points) on 16 vCPUs (AMD EPYC).", "r²SCAN single point with band energies, 3 runs (46 atoms, 24 k-points): from 10 s (bands at 60 k-points) to 11 s (bands at 108 k-points) on 16 vCPUs (AMD EPYC), summing to 31 s.", "r²SCAN+SOC single point with band energies (46 atoms, 24 k-points, with a search for the band edges over many further k-points): 22 s on 16 vCPUs (Intel Xeon).", "Together these used 28 vCPU-minutes.", "Of these, the runs added for a study of the band edges with spin–orbit coupling (methods run: r²SCAN, r²SCAN+SOC) used 22 vCPU-minutes.", "A calculation may also rest on runs that weren't added for it."]}}